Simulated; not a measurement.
{"formula": "C12H10Hg", "space_group": "P2_1/c", "property": "relaxed structure and formation energy", "method": {"name": "r²SCAN+rVV10", "program": "dft", "known_error": "On molecular and organic crystals with hydrogen in our tests, none with a Hubbard U, it put 14 formation energies 0.1 eV per atom below their measured enthalpies, and made volumes 5% too small, on average. Its competing phases and elements may have used any of our builds. Put on one zero, their energies agreed within 0.13 meV per atom in nine of ten, but about one magnetic run in fifty ended in another state."}, "notes": ["A learned potential took the relaxation's first steps, and DFT finished it. No distortion of lower symmetry was looked for, except any that an order of spins or orbitals brings, so the crystal may be unstable against one.", "The values with spin–orbit coupling rest on a further run, with no atom moved. All the others leave it out.", "The hull is built from a list of measured and predicted phases of these elements, in the same method. Most of those were relaxed by a learned potential and then loosely by DFT, which in a few left the potential's cell as it was.", "The formation energy leaves out zero-point energy, which matters with so much hydrogen.", "The cohesive energy is relative to free atoms, and not to free molecules.", "An organic compound can lie far above the hull and still keep, since its bonds change only over high barriers.", "The groups are judged by their atoms' distances, and leave out bonds to metals.", "A label such as C1 counts that element's sites, in the structure's order.", "Our list of phases has no other structure of this formula, so none was compared.", "In a crystal of molecules, the gap in r²SCAN+rVV10 was typically 35 to 45% narrower than by G₀W₀ in our tests."], "structure": {"cell": {"a": 5.592, "b": 7.871, "c": 11.325, "beta": 114.17}, "sites": [["Hg", "2a", 0, 0, 0], ["C", "4e", 0.1387, 0.2238, 0.2981], ["C", "4e", 0.2196, 0.1596, 0.7297], ["C", "4e", 0.3093, 0.181, 0.4237], ["C", "4e", 0.3599, 0.6254, 0.5864], ["C", "4e", 0.4439, 0.744, 0.5195], ["C", "4e", 0.4672, 0.0855, 0.7866], ["H", "4e", 0.0544, 0.6665, 0.2448], ["H", "4e", 0.0883, 0.1249, 0.6317], ["H", "4e", 0.251, 0.0889, 0.4781], ["H", "4e", 0.3199, 0.7217, 0.9203], ["H", "4e", 0.4767, 0.0064, 0.2689]], "relaxed_in": "r²SCAN+rVV10", "before_relaxation": {"source": "a measured one from the Crystallography Open Database", "space_group": "P2_1/c", "cell": {"a": 5.622, "b": 8.091, "c": 11.501, "beta": 113.63}, "sites": [["Hg", "2a", 0, 0, 0], ["C", "4e", 0.1471, 0.2316, 0.3003], ["C", "4e", 0.2263, 0.1516, 0.7355], ["C", "4e", 0.3186, 0.1874, 0.4233], ["C", "4e", 0.3565, 0.6208, 0.5854], ["C", "4e", 0.4388, 0.7397, 0.5221], ["C", "4e", 0.4711, 0.0779, 0.7917], ["H", "4e", 0.02, 0.6825, 0.2377], ["H", "4e", 0.113, 0.1211, 0.6518], ["H", "4e", 0.2681, 0.1072, 0.4693], ["H", "4e", 0.3248, 0.7281, 0.9389], ["H", "4e", 0.4789, 0.0026, 0.2543]]}}, "values": {"formation_energy_eV_per_atom": 0.078, "energy_above_hull_meV_per_atom": 218, "cohesive_energy_eV_per_atom": 4.99, "band_gap_eV": 3.99, "gap_is_direct": false, "least_direct_gap_eV": 4.15, "density_g_per_cm3": 2.59, "volume_Å3_per_atom": 9.89, "magnetic_order": "none", "formation_energy_with_spin_orbit_eV_per_atom": 0.075, "band_gap_with_spin_orbit_eV": 3.94, "least_direct_gap_with_spin_orbit_eV": 4.1, "covalent_groups_of_non_metals_per_formula_unit": {"C6H5": 2}, "dimensions_of_bonding": 0, "is_polar": false, "nearest_neighbours_Å": {"C–H": 1.08, "C–C": 1.39, "Hg–C": 2.09}, "neighbours": {"Hg": "2 C at 2.09 Å (180° apart) [4 more C at 3.05 to 3.07 Å]", "C1, C2, C3, C5 and C6": "1 H at 1.08 to 1.09 Å and 2 C at 1.39 to 1.40 Å (C–C–C 119 to 121°)", "C4": "2 C at 1.40 Å (118° apart) and 1 Hg at 2.09 Å", "H1, H2, H3, H4 and H5": "1 C at 1.08 to 1.09 Å"}, "lowest_mixture_of_other_formulas": [{"formula": "CH4", "space_group": "I-43m", "share_of_atoms": 0.543, "formation_energy_eV_per_atom": -0.258, "structure_is_from": "the Materials Project"}, {"formula": "C", "share_of_atoms": 0.413}, {"formula": "Hg", "share_of_atoms": 0.043}], "energy_above_that_mixture_meV_per_atom": 218}, "measured": ["Measured at 120 K: a = 5.622 Å, b = 8.091 Å, c = 11.501 Å and β = 113.63° (Glidewell et al., Acta Crystallographica C, 2005; COD 2014743). The relaxed volume is 5.1% smaller. In the measured cell, the relaxed fractional coordinates put every atom but H within 0.09 Å of its measured place, and every H within 0.23 Å. A measured place of H is often rough, above all where it was found with X-rays, which hardly see H and put it too near the atom that it is bonded to.", "Measured: volume 10.42 Å³/atom (120 K, diffraction)."], "notes_on_the_results": {"notes": ["Its volume ends 5% smaller than in the measured structure from which it began. The calculation leaves out thermal and zero-point expansion.", "The strongest bonds, judged by their lengths, form separate HgC₁₂H₁₀ groups, and the shortest contact between those is H–H at 2.12 Å. Between atoms other than H it is Hg–C at 3.36 Å.", "The formation energy is relative to solid Hg, graphite and H₂ molecules.", "No moments survive from a start with parallel spins.", "The band gap is indirect, from the zone-boundary point k = (0.5, 0, 0) to Γ. The least direct gap lies at the zone-boundary point k = (0.5, 0, 0). Here k is in the reciprocal axes of the conventional cell."]}, "run_times": {"relaxation_and_ground_state": ["The learned potential PET-MAD, first guess at the structure, which DFT may not use (46 atoms): 23 s on 4 vCPUs (AMD EPYC).", "r²SCAN+rVV10 single point, 2 runs (46 atoms): 5 s (16 k-points) and 10 s (24 k-points, spin-polarised) on 16 vCPUs (AMD EPYC).", "r²SCAN+rVV10 relaxation, 3 runs (46 atoms): from 10 s (24 k-points, 2 steps) to 24 s (24 k-points, 12 steps) on 16 vCPUs (AMD EPYC), summing to 46 s.", "r²SCAN+rVV10 single point with band energies, 2 runs (46 atoms, 24 k-points): 7 s (bands at 25 k-points) and 13 s (bands at 63 k-points) on 16 vCPUs (AMD EPYC).", "r²SCAN+rVV10+SOC single point with band energies (46 atoms, 16 k-points, bands at 13 k-points): 17 s on 16 vCPUs (AMD EPYC).", "Together these used 28 vCPU-minutes."]}}